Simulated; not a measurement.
{"formula": "BaAu3", "space_group": "Pmmm", "property": "relaxed structure and formation energy", "method": {"name": "r²SCAN", "program": "our DFT code", "known_error": "On alloys and other crystals with few anions or none in our tests, it missed measured formation enthalpies by 0.05 eV per atom and volumes by 1.5% on average. Its competing phases and elements may have used any of our builds. Put on one zero, their energies agreed within 0.13 meV per atom in nine of ten, but about one magnetic run in fifty ended in another state."}, "notes": ["A learned potential took the relaxation's first steps, and DFT finished it. No distortion of lower symmetry was looked for, except any that an order of spins or orbitals brings, so the crystal may be unstable against one.", "The values with spin–orbit coupling rest on a further run, with no atom moved. All the others leave it out. In our tests on six compounds, our DFT code and VASP differed by 0.01 eV per atom on average in the coupling's effect on the formation energy.", "The hull is built from a list of measured and predicted phases of these elements, in the same method. Most of those were relaxed by a learned potential and then loosely by DFT, which in a few left the potential's cell as it was.", "In our tests the cohesive energies of 22 transition metals missed by 0.4 eV per atom on average, and a compound carries its elements' errors in proportion.", "The states at the Fermi level are averaged over about 0.1 eV.", "A label such as Au1 counts that element's sites, in the structure's order.", "The formation energy is relative to bcc Ba and fcc Au."], "values": {"formation_energy_eV_per_atom": -0.612, "energy_above_hull_meV_per_atom": 40, "cohesive_energy_eV_per_atom": 3.69, "band_gap_eV": 0.0, "states_at_fermi_level_per_eV_per_atom": 0.24, "unenhanced_sommerfeld_coefficient_mJ_per_K2_per_mol_of_atoms": 0.58, "density_g_per_cm3": 10.85, "volume_Å3_per_atom": 27.87, "magnetic_order": "none", "formation_energy_with_spin_orbit_eV_per_atom": -0.6, "band_gap_with_spin_orbit_eV": 0.0, "states_at_fermi_level_with_spin_orbit_per_eV_per_atom": 0.26, "dimensions_of_bonding": 3, "is_polar": false, "nearest_neighbours_Å": {"Au–Au": 2.67, "Ba–Au": 3.44}, "neighbours": {"Ba": "12 Au (4 at 3.44 and 8 at 3.49 Å)", "Au1": "4 Au at 2.77 Å and 4 Ba at 3.44 Å", "Au2": "4 Au (1 at 2.67, 1 at 2.72 and 2 at 2.77 Å) and 4 Ba at 3.49 Å"}, "lowest_mixture_of_other_formulas": [{"formula": "BaAu2", "space_group": "P6/mmm", "share_of_atoms": 0.5, "formation_energy_eV_per_atom": -0.816, "structure_is_from": "the Materials Project"}, {"formula": "BaAu5", "space_group": "P6/mmm", "share_of_atoms": 0.5, "formation_energy_eV_per_atom": -0.486, "structure_is_from": "the Materials Project"}], "energy_above_that_mixture_meV_per_atom": 40}, "structure": {"cell": {"a": 4.28, "b": 4.833, "c": 5.39}, "sites": [["Ba", "1a", 0, 0, 0], ["Au", "1d", 0.5, 0, 0.5], ["Au", "2t", 0.5, 0.5, 0.2477]], "relaxed_in": "r²SCAN", "before_relaxation": {"source": "a calculated one from the Alexandria database", "space_group": "Pmmm", "cell": {"a": 4.353, "b": 4.844, "c": 5.504}, "sites": [["Ba", "1a", 0, 0, 0], ["Au", "1d", 0.5, 0, 0.5], ["Au", "2t", 0.5, 0.5, 0.2463]]}}, "notes_on_the_results": {"notes": ["Another structure of this formula, one from Alexandria in space group Pnma, lies 10 meV per atom below the crystal. That structure has a formation energy of −0.622 eV per atom and 24.8 Å³ per atom, and is listed with 16 atoms in its primitive cell. On its own mesh of k-points, that structure's gap is zero in r²SCAN.", "No lower state came from starting with parallel spins."]}, "run_times": {"relaxation_and_ground_state": ["The learned potential PET-MAD, first guess at the structure, which DFT may not use (4 atoms): 12 s on 4 vCPUs (AMD EPYC).", "Our DFT code, r²SCAN single point, 4 runs (4 atoms): from 8 s (96 k-points, spin-polarised) to 31 s (300 k-points, spin-polarised, light settings) on 4 vCPUs (Intel Xeon), summing to 61 s.", "Our DFT code, r²SCAN relaxation (4 atoms, 350 k-points, 6 steps): 28 s on 4 vCPUs (Intel Xeon).", "Our DFT code, r²SCAN relaxation (4 atoms, 1,944 k-points, 5 steps): 13 s on 16 vCPUs (Intel Xeon).", "Our DFT code, r²SCAN single point with band energies (4 atoms, 420 k-points, bands at 330 k-points): 17 s on 4 vCPUs (Intel Xeon).", "Our DFT code, r²SCAN single point with density of states (4 atoms, 1,458 k-points): 35 s on 4 vCPUs (Intel Xeon).", "Our DFT code, r²SCAN+SOC single point with density of states (4 atoms, 1,458 k-points): 19 s on 16 vCPUs (AMD EPYC).", "Together these used 19 vCPU-minutes."]}}